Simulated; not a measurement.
{"formula": "V3Cr13", "space_group": "Amm2", "property": "magnetic ground state among collinear orders", "method": {"name": "r²SCAN", "program": "dft", "known_error": "On metals of V to Ni other than oxides and halides in our tests, it told rightly whether a magnet has a net moment or is an antiferromagnet in 82 of 96, made strong magnets' net moments 14% too large on average, and gave moments to 13 of 22 that have no magnetic order. Its competing phases and elements may have used any of our builds. Put on one zero, their energies agreed within 0.13 meV per atom in nine of ten, but about one magnetic run in fifty ended in another state."}, "notes": ["The moments are spins alone, and a site's is that within a sphere whose radius is about 0.4 of its atom's shortest bond.", "A label such as V1 counts that element's sites, in the structure's order.", "Moments that are too large can reverse the polarisation's sign, as they do in iron.", "r²SCAN puts the magnetic metals Cr, Fe and Co too low in energy beside many of their compounds, so one that has been made can seem unstable, most of all where that element is among its competing phases.", "In our tests r²SCAN made most magnetic metals' net moments too large, a few by over half. A weak moment can be several times too large, and even a large one may not be real."], "values": {"magnetic_order": "ferrimagnetic", "kind_of_order_is_decided_in_this_method": true, "net_moment_μB_per_formula_unit": 1.12, "magnetisation_T": 0.063, "site_moments_μB": {"V1": 1.59, "V2": -1.33, "Cr1": 2.32, "Cr2": 2.33, "Cr3": 2.33, "Cr4": -2.32, "Cr5": 2.34, "Cr6": 2.31, "Cr7": -2.37}, "spin_polarisation_at_fermi_level_percent": -20}, "structure": {"cell": {"a": 5.87, "b": 8.397, "c": 8.402}, "sites": [["V", "2a", 0, 0, 0], ["V", "4c", 0.2501, 0, 0.2524], ["Cr", "2a", 0, 0, 0.5038], ["Cr", "2b", 0.5, 0, 0.0009], ["Cr", "2b", 0.5, 0, 0.5042], ["Cr", "4c", 0.25, 0, 0.7524], ["Cr", "4d", 0, 0.2487, 0.7521], ["Cr", "4e", 0.5, 0.2486, 0.7524], ["Cr", "8f", 0.25, 0.2499, 0.5023]], "relaxed_in": "r²SCAN", "starting_structure": "a calculated one from the Alexandria database"}, "ground_state": {"method": "r²SCAN", "program": "dft", "energy_above_hull_meV_per_atom": 26}, "notes_on_the_results": {"notes": ["The polarisation is averaged over about 0.1 eV, and is negative since it favours the minority spin.", "Spins are opposed in all of the Cr4–V1 pairs at 2.55 Å and in all of the Cr3–Cr4 pairs at 2.55 Å.", "This is the lowest state found from 88 collinear starts. With the two compared states relaxed and with the full k-points, this state lies 136 meV per V or Cr atom below the state without moments."]}}